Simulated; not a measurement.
{"formula": "Sr3Tl2Pb", "space_group": "Cmmm", "property": "optical response and colour of a metal", "method": {"name": "r²SCAN", "program": "dft", "known_error": "In our tests on 21 metals, its reflectance near 633 nm missed the measured one by 4 percentage points in the median, but by 19 to 28 in copper, TiN and AuAl₂, and in an earlier test by 38 in VN."}, "notes": ["The spectrum is that of independent particles, without local fields or spin–orbit coupling. The free electrons' damping isn't calculated, but taken as 0.1 eV. The transitions between bands are smeared by 0.1 eV, and their lifetimes, which would smooth peaks and dips, are left out.", "A reflectance is a flat surface's at normal incidence, and the colour is that of its mirror reflection in daylight. They and ε are means over polarisations. The film is free-standing and has that mean ε, and the sunlight is AM1.5G. The sphere is far smaller than the wavelength, and a value for a range is a mean over photon energy. The dip is the lowest clear local minimum from 390 to 750 nm, and its place is only rough.", "The lowest plasmon is taken as the first energy at which ε₁ rises through zero with an ε₂ under 2, or under 5 if that zero is sharp. The strongest peak of energy loss can lie far higher. Over 8 eV ε₁ often grazes zero, so the plasmon can be many eV wide, and another zero could have counted. Its energy hasn't been tested against measurement."], "values": {"unscreened_plasma_energy_of_free_electrons_eV": 4.57, "least_unscreened_plasma_energy_over_polarisations_eV": 3.89, "polarisation_of_plasmon_and_onset": "along c", "lowest_plasmon_eV": 10.68, "interband_onset_eV": null, "reflectance_percent": {"450 nm": 53, "550 nm": 57, "633 nm": 72, "650 nm": 73}, "permittivity_at_633_nm": {"ε1": -9.6, "ε2": 7.0}, "dip_in_reflectance": {"wavelength_nm": 510, "reflectance_percent": 46}, "interband_ε2": {"0.5 eV": 84, "0.75 eV": 51, "1 eV": 28, "1.25 eV": 19, "1.5 eV": 14, "2 eV": 6.4, "3 eV": 5.9, "5 eV": 5.1}, "plasmonic_quality_−ε1/ε2_at_633_nm": 1.4, "colour_CIELAB": {"L*": 81, "a*": 12, "b*": 6, "C*": 13}, "sunlight_absorbed_by_an_opaque_piece_percent": 30, "daylight_through_a_10_nm_film_percent": 49, "width_of_hyperbolic_range_eV": 0.0, "absorption_of_a_small_sphere_in_water_um2_per_um3": {"400 to 700 nm": 34, "700 to 1350 nm": 4.6}, "mean_interband_ε2_from_800_to_2500_nm": 36}, "structure": {"cell": {"a": 5.805, "b": 17.584, "c": 3.989}, "sites": [["Sr", "2a", 0, 0, 0], ["Sr", "4i", 0, 0.336, 0], ["Tl", "4j", 0, 0.175, 0.5], ["Pb", "2c", 0.5, 0, 0.5]], "relaxed_in": "r²SCAN", "starting_structure": "a calculated one from the Alexandria database"}, "ground_state": {"method": "r²SCAN", "program": "dft", "energy_above_hull_meV_per_atom": 22, "magnetic_order": "none"}, "notes_on_the_results": {"notes": ["The free electrons' plasma energy is 4.57 eV (4.3 along a, 3.9 along b and 5.4 along c). The plasmon is given for light polarised along c, where the crystal conducts best. With the transitions between bands, the lowest plasmon lies at 10.68 eV, where that polarisation's ε₁ rises through zero and ε₂, with the free electrons' part, is 0.50.", "Up to 8 eV, the mean ε₂ of the transitions between bands has local peaks of 8.5 at 2.6 eV and 5.3 at 5.1 eV. For light polarised along c, the ε₂ of the transitions between bands is already over 1 at 0.3 eV, the lowest energy that is looked at, so no onset is given. A clear window, in which it stays under 1 just above the plasmon, is looked for only where the plasmon lies under 5 eV.", "At 633 nm, depending on the polarisation, it reflects 70% along a, 70% along b and 75% along c, a contrast of 6 points by the unrounded values.", "Between 0.5 and 5 eV, a small sphere of it in water absorbs with its most prominent peak at 2.31 eV, where its cross-section for each volume is 42 μm² per μm³ and ε is −3.7 + 4.7i for the polarisation that absorbs most. By 5 eV that cross-section has risen further, to 75. The sphere's plasmon needs ε₁ near −3.5 and a small ε₂.", "From 4.75 eV to 4.94 eV, ε₁ is negative for one polarisation and positive for another. But to count as hyperbolic it has to be larger in size than ε₂ in both, and no such range is 0.05 eV wide. Within that stretch it comes nearest at 4.88 eV, where ε is 0.20 + 4.8i along a, −0.05 + 4.8i along b and −0.27 + 4.2i along c."]}, "run_times": {"this_property": ["r²SCAN single point with independent-particle optics (6 atoms, 288 k-points, 144-point k-mesh for the optics, 107 bands, k·p interpolation between the k-points): 73 s on 4 vCPUs (Intel Xeon)."]}}